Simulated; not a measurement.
{"formula": "FrTaBr6", "space_group": "C2/c", "property": "electric field gradients and quadrupole couplings", "method": {"name": "r²SCAN+rVV10", "program": "dft", "known_error": "In our tests on 74 crystals, 83 quadrupole couplings of various elements lay typically 10% from the measured ones, and within 25% four times in five, though small ones can be far off."}, "notes": ["The gradients are for atoms at rest. Vzz is the tensor's principal value of largest size. A coupling is the size of eQVzz/h, for the isotope's tabulated quadrupole moment Q (Stone, IAEA, INDC(NDS)-0833, 2021). A site's number counts its element's sites in the structure's order.", "Spin–orbit coupling is left out, which can move the gradients at and beside Ta. In our tests it moved some heavy elements' by next to nothing, and Bi's in Bi₂Se₃ by over half.", "We haven't compared a gradient at Fr with measurement, so the known error doesn't cover it.", "The remaining notes are on the crystal's structure and ground state.", "Nearly all the compounds of Fr from which the hull is built are copies of like elements' compounds, so a missing competing phase is likelier than usual.", "The gap of a halide in r²SCAN+rVV10 is typically 25 to 35% too narrow, by our tests.", "With spin–orbit coupling a gap in r²SCAN+rVV10 is usually too narrow, so it needn't be nearer the real one than the gap without."], "values": {"sites": {"Fr": {"Vzz_1e21_V_per_m2": -1.34, "asymmetry": 0.11}, "Ta": {"Vzz_1e21_V_per_m2": -1.54, "asymmetry": 0.66, "isotope": "181Ta", "quadrupole_coupling_size_MHz": 118, "highest_NQR_line_MHz": 24.1}, "Br1": {"Vzz_1e21_V_per_m2": 20.4, "asymmetry": 0.08, "Vzz_axis": "towards a neighbouring Ta", "isotope": "79Br", "quadrupole_coupling_size_MHz": 152, "highest_NQR_line_MHz": 76.2}, "Br2": {"Vzz_1e21_V_per_m2": 18.8, "asymmetry": 0.1, "Vzz_axis": "towards a neighbouring Ta", "isotope": "79Br", "quadrupole_coupling_size_MHz": 140, "highest_NQR_line_MHz": 70.1}, "Br3": {"Vzz_1e21_V_per_m2": 19.5, "asymmetry": 0.18, "Vzz_axis": "towards a neighbouring Ta", "isotope": "79Br", "quadrupole_coupling_size_MHz": 146, "highest_NQR_line_MHz": 73.2}}}, "structure": {"cell": {"a": 12.762, "b": 6.607, "c": 12.892, "beta": 101.48}, "sites": [["Fr", "4e", 0, 0.1019, 0.25], ["Ta", "4c", 0.25, 0.25, 0], ["Br", "8f", 0.0776, 0.3951, 0.8966], ["Br", "8f", 0.1512, 0.0621, 0.538], ["Br", "8f", 0.2141, 0.4159, 0.1656]], "relaxed_in": "r²SCAN+rVV10", "starting_structure": "a guess, made by putting other elements into another crystal's structure, with its cell estimated from like compounds, by learned potentials and a fit to DFT's volumes"}, "ground_state": {"method": "r²SCAN+rVV10", "program": "dft", "energy_above_hull_meV_per_atom": 0, "magnetic_order": "none"}, "notes_on_the_results": {"notes": ["By Löwdin's projections, Br1's p orbital along the axis of Vzz holds 1.66 electrons, and the two across it 1.84 each on average; Br2's p orbital along the axis of Vzz holds 1.66 electrons, and the two across it 1.83 each on average; Br3's p orbital along the axis of Vzz holds 1.66 electrons, and the two across it 1.84 each on average. These counts move charge from anions to cations, so they compare only between sites with like neighbours, and to about 0.03 electron. In our tests an imbalance of under 0.2 electron followed the gradient poorly."]}, "run_times": {"this_property": ["r²SCAN+rVV10 single point with electric field gradients (16 atoms, 72 k-points): 25 s on 16 vCPUs (Intel Xeon).", "r²SCAN+rVV10 single point (16 atoms, 72 k-points): 27 s on 16 vCPUs (Intel Xeon).", "Together these used 14 vCPU-minutes."]}}